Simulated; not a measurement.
{"formula": "NbW4Mo3", "space_group": "Pmmm", "property": "relaxed structure and formation energy", "method": {"name": "r²SCAN", "program": "dft", "known_error": "On alloys and other crystals with few anions or none in our tests, it missed measured formation enthalpies by 0.05 eV per atom and volumes by 1.5% on average. Its competing phases and elements may have used any of our builds. Put on one zero, their energies agreed within 0.13 meV per atom in nine of ten, but about one magnetic run in fifty ended in another state."}, "notes": ["A learned potential took the relaxation's first steps, and DFT finished it. No distortion of lower symmetry was looked for, except any that an order of spins or orbitals brings, so the crystal may be unstable against one.", "The values with spin–orbit coupling rest on a further run, with no atom moved. All the others leave it out.", "The hull is built from a list of measured and predicted phases of these elements, in the same method. Most of those were relaxed by a learned potential and then loosely by DFT, which in a few left the potential's cell as it was.", "In our tests the cohesive energies of 22 transition metals missed by 0.4 eV per atom on average, and a compound carries its elements' errors in proportion.", "The states at the Fermi level are averaged over about 0.1 eV.", "A label such as W1 counts that element's sites, in the structure's order.", "The formation energy is relative to bcc Nb, bcc W and bcc Mo.", "Our list of phases has no other structure of this formula, so none was compared."], "structure": {"cell": {"a": 3.176, "b": 4.489, "c": 8.993}, "sites": [["Nb", "1a", 0, 0, 0], ["W", "1f", 0.5, 0.5, 0], ["W", "1h", 0.5, 0.5, 0.5], ["W", "2s", 0.5, 0, 0.2548], ["Mo", "1c", 0, 0, 0.5], ["Mo", "2r", 0, 0.5, 0.2522]], "relaxed_in": "r²SCAN", "before_relaxation": {"source": "a calculated one from the Alexandria database", "space_group": "Pmmm", "cell": {"a": 3.185, "b": 4.517, "c": 9.038}, "sites": [["Nb", "1a", 0, 0, 0], ["W", "1f", 0.5, 0.5, 0], ["W", "1h", 0.5, 0.5, 0.5], ["W", "2s", 0.5, 0, 0.2545], ["Mo", "1c", 0, 0, 0.5], ["Mo", "2r", 0, 0.5, 0.2522]]}}, "values": {"formation_energy_eV_per_atom": -0.028, "energy_above_hull_meV_per_atom": 28, "cohesive_energy_eV_per_atom": 6.93, "band_gap_eV": 0.0, "states_at_fermi_level_per_eV_per_atom": 0.42, "unenhanced_sommerfeld_coefficient_mJ_per_K2_per_mol_of_atoms": 0.99, "density_g_per_cm3": 14.45, "volume_Å3_per_atom": 16.03, "magnetic_order": "none", "formation_energy_with_spin_orbit_eV_per_atom": -0.02, "band_gap_with_spin_orbit_eV": 0.0, "states_at_fermi_level_with_spin_orbit_per_eV_per_atom": 0.39, "dimensions_of_bonding": 3, "is_polar": false, "nearest_neighbours_Å": {"W–Mo": 2.72, "Nb–W": 2.75}, "neighbours": {"Nb": "8 W (4 at 2.75 and 4 at 2.79 Å), 2 Nb at 3.18 Å and 4 Mo at 3.19 Å", "W1": "4 Nb at 2.75 Å, 4 Mo at 2.77 Å and 6 W (2 at 3.18 and 4 at 3.21 Å)", "W2": "8 Mo (4 at 2.74 and 4 at 2.75 Å) and 6 W (4 at 3.15 and 2 at 3.18 Å)", "W3": "6 Mo (2 at 2.72 and 4 at 2.75 Å), 2 Nb at 2.79 Å and 6 W (2 at 3.15, 2 at 3.18 and 2 at 3.21 Å)", "Mo1": "8 W (4 at 2.72 and 4 at 2.75 Å) and 6 Mo (4 at 3.16 and 2 at 3.18 Å)", "Mo2": "8 W (2 at 2.74, 4 at 2.75 and 2 at 2.77 Å), 4 Mo (2 at 3.16 and 2 at 3.18 Å) and 2 Nb at 3.19 Å"}, "lowest_mixture_of_other_formulas": [{"formula": "Nb2W3Mo4", "space_group": "P-3m1", "share_of_atoms": 0.422, "formation_energy_eV_per_atom": -0.096, "structure_is_from": "Alexandria"}, {"formula": "NbW5Mo6", "space_group": "Immm", "share_of_atoms": 0.375, "formation_energy_eV_per_atom": -0.044, "structure_is_from": "Alexandria"}, {"formula": "W", "share_of_atoms": 0.203}], "energy_above_that_mixture_meV_per_atom": 28}, "notes_on_the_results": {"notes": ["No lower state came from starting with parallel spins."]}, "run_times": {"relaxation_and_ground_state": ["The learned potential PET-MAD, first guess at the structure, which DFT may not use (8 atoms): 9 s on 4 vCPUs (Intel Xeon).", "r²SCAN single point, 5 runs (8 atoms): from 9 s (252 k-points, light settings) to 22 s (704 k-points) on 4 vCPUs (AMD EPYC), summing to 73 s.", "r²SCAN relaxation, 2 runs (8 atoms): 9 s (288 k-points, 5 steps) and 14 s (704 k-points, 4 steps) on 16 vCPUs (AMD EPYC).", "r²SCAN single point with band energies (8 atoms, 324 k-points, bands at 296 k-points): 13 s on 16 vCPUs (AMD EPYC).", "r²SCAN single point with density of states (8 atoms, 180 k-points, 1,440-point k-mesh for the density of states): 8 s on 16 vCPUs (AMD EPYC).", "r²SCAN+SOC single point with density of states (8 atoms, 180 k-points, 1,440-point k-mesh for the density of states): 36 s on 16 vCPUs (AMD EPYC).", "Together these used 27 vCPU-minutes."]}}